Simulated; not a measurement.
{"formula": "Ba2Ca2BiSbO", "space_group": "I4mm", "property": "lattice thermal conductivity", "of": {"temperature_K": 300}, "method": {"name": "the phonons' Boltzmann equation with three-phonon, four-phonon and isotope scattering, and wave-like tunnelling between branches, on forces from r²SCAN+rVV10", "program": "The DFT code, phono3py 4.13 and FourPhonon 1.3, with our own scripts for the force constants", "known_error": "In our test of r²SCAN near 300 K on 44 crystals that are bonded in three dimensions, it lay typically 13% above single crystals' measured values and 50% above polycrystals', and one in ten was off by a factor of 2."}, "notes": ["Bi and Sb are ordered here on sites with like surroundings, over which a real sample may mix them at random. The conductivity is the ordered model's. Scattering by disorder is left out, so the disordered alloy's may be several times lower, above all where it mixes unlike masses.", "The conductivity is a mean over directions, for the perfect lattice as it is at 0 K, whether or not that survives to this temperature.", "The force constants were fitted to the forces in 148 randomly displaced supercells, with Born charges found by perturbation theory with r²SCAN.", "The strongest bonds set the cubic forces' share, which says little of a loosely held atom.", "The carriers' medians are weighted by the heat that each mode carries, and that of the free path needn't be the product of the other two. These medians follow whichever modes still carry the heat, so more scattering can raise them.", "The carriers' speed along a direction is only its part that way, and the figures that name no direction are of the mean.", "Branches are counted from the lowest at each wavevector.", "The phonons' mesh has 1,350 wavevectors, and a listed mode's share of the heat is that of all its equivalent wavevectors together. The modes nearest Γ also stand for the longer waves that the mesh misses, so their shares, and those of the lowest frequencies, depend on the mesh.", "Tunnelling between branches is in the conductivity, and is left out of the shares of the heat and of the medians.", "An element's sites are numbered in the order in which the structure lists them.", "Wavevectors q are in the reciprocal axes of the conventional cell.", "The vibrations are calculated without spin–orbit coupling, which can shift them with such heavy atoms.", "The remaining notes are on the crystal's structure and ground state.", "The ground state's two gaps alone don't show whether spin–orbit coupling has inverted the bands.", "Without spin–orbit coupling, the gap in r²SCAN+rVV10 of a compound of Pb, Bi or Po can be far wider than the real one, as it is in PbTe and Bi₂Te₃.", "With spin–orbit coupling a gap in r²SCAN+rVV10 is usually too narrow, unless the bands are inverted, so it needn't be nearer the real one than the gap without."], "values": {"conductivity_W_per_m_K": 2.7, "conductivity_by_axis_W_per_m_K": {"a": 3.4, "b": 3.4, "c": 1.3}, "isotopically_pure_conductivity_W_per_m_K": 2.7, "conductivity_in_100_nm_grains_W_per_m_K": 1.8, "conductivity_by_axis_within_one_100_nm_grain_W_per_m_K": {"a": 2.4, "b": 2.4, "c": 0.69}, "frequency_below_which_heat_is_carried_in_100_nm_grains_cm-1": {"50%": 51, "90%": 187}, "percent_of_heat_by_the_lowest_three_branches_in_100_nm_grains": 58, "lattice_thermal_diffusivity_mm2_per_s": 2.1, "isochoric_heat_capacity_MJ_per_m3_K": 1.3, "heat_carriers": {"median_free_path_nm": 37, "median_speed_km_per_s": 2.0, "median_lifetime_ps": 15, "percent_of_heat_capacity_that_carries_half_the_heat": 1.1}, "heat_carriers_along_the_best_direction": {"median_speed_km_per_s": 1.9, "median_lifetime_ps": 15, "percent_of_heat_capacity_that_carries_half_the_heat": 0.82}, "heat_carriers_along_the_worst_direction": {"median_speed_km_per_s": 1.5, "median_lifetime_ps": 28, "percent_of_heat_capacity_that_carries_half_the_heat": 0.12}, "frequency_below_which_heat_is_carried_cm-1": {"50%": 38, "90%": 149}, "percent_of_heat_by_frequency_cm-1": {"0 to 25": 29, "25 to 50": 36, "50 to 75": 14, "75 to 100": 6, "100 to 125": 2, "125 to 150": 3, "150 to 175": 2, "175 to 200": 2, "200 to 225": 2, "over 225": 4}, "percent_of_heat_by_branch": {"1": 29, "2": 25, "3": 18, "4": 4, "5": 4, "6": 2, "7 to 21": 19}, "modes_that_carry_the_most_heat": [{"branch": 1, "at": "q = (1/15, 0, 0)", "equivalent_wavevectors": 4, "frequency_cm-1": 9, "speed_km_per_s": 2.0, "lifetime_ps": 470, "percent_of_heat": 6.7}, {"branch": 3, "at": "q = (1/15, 0, 0)", "equivalent_wavevectors": 4, "frequency_cm-1": 17, "speed_km_per_s": 3.8, "lifetime_ps": 57, "percent_of_heat": 2.8}, {"branch": 2, "at": "q = (1/15, 0, 1/3)", "equivalent_wavevectors": 8, "frequency_cm-1": 18, "speed_km_per_s": 2.6, "lifetime_ps": 49, "percent_of_heat": 2.5}, {"branch": 3, "at": "q = (1/15, 0, 1/3)", "equivalent_wavevectors": 8, "frequency_cm-1": 27, "speed_km_per_s": 3.2, "lifetime_ps": 28, "percent_of_heat": 2.3}, {"branch": 2, "at": "q = (0, 0, 1/3)", "equivalent_wavevectors": 2, "frequency_cm-1": 12, "speed_km_per_s": 1.8, "lifetime_ps": 270, "percent_of_heat": 2.2}, {"branch": 1, "at": "q = (0, 0, 1/3)", "equivalent_wavevectors": 2, "frequency_cm-1": 12, "speed_km_per_s": 1.8, "lifetime_ps": 270, "percent_of_heat": 2.2}, {"branch": 3, "at": "q = (1/15, 1/15, 1/3)", "equivalent_wavevectors": 8, "frequency_cm-1": 33, "speed_km_per_s": 3.6, "lifetime_ps": 25, "percent_of_heat": 2.1}, {"branch": 1, "at": "q = (1/15, 1/15, 0)", "equivalent_wavevectors": 4, "frequency_cm-1": 13, "speed_km_per_s": 2.1, "lifetime_ps": 150, "percent_of_heat": 2.0}], "heat_capacity_weighted_anharmonic_linewidth_percent_of_frequency": 3.7, "cubic_forces_at_classical_thermal_displacements_percent_of_harmonic": 16, "four_phonon_percent_of_heat_carrying_phonons_scattering": 13, "tunnelling_percent_of_conductivity": 5}, "structure": {"cell": {"a": 4.908, "c": 17.73}, "sites": [["Ba", "2a", 0, 0, 0], ["Ba", "2a", 0, 0, 0.3293], ["Ca", "4b", 0, 0.5, 0.1623], ["Bi", "2a", 0, 0, 0.7914], ["Sb", "2a", 0, 0, 0.5368], ["O", "2a", 0, 0, 0.1616]], "relaxed_in": "r²SCAN+rVV10", "starting_structure": "a calculated one from the Open Quantum Materials Database"}, "ground_state": {"method": "r²SCAN+rVV10", "program": "dft", "energy_above_hull_meV_per_atom": 1, "magnetic_order": "none"}, "notes_on_the_results": {"notes": ["The conductivity would be 18% higher without four-phonon scattering, and 1% lower in the relaxation-time approximation.", "Our own correction for the longest sound waves, which phono3py's mesh samples poorly, gives 11% of the conductivity.", "The grains' walls are taken to scatter every phonon. The conductivity in grains includes 0.12 W/(m K) of tunnelling, which was calculated again with the walls' scattering added to the modes' widths. The values by axis within one grain include tunnelling.", "Tunnelling isn't calculated again for the mean values without four-phonon scattering and with one isotope of each element, but is held at 0.12 W/(m K).", "By the fitted force constants, the lowest optical mode at Γ is 56 cm⁻¹, moving the atoms mostly perpendicular to c, with 45% of its kinetic energy on Ba (32% on Ba1 and 14% on Ba2), 32% on Bi and 22% on Sb; and the lowest mode of the waves that double the cell, at the zone-boundary point q = (0, 0, 1), is 26 cm⁻¹, moving the atoms mostly perpendicular to c, with 37% of its kinetic energy on Bi, 32% on Ba (17% on Ba2 and 15% on Ba1), 17% on Sb and 12% on Ca. Under 40 cm⁻¹ the fit can be off by tens of cm⁻¹, and can hide a weak instability. A mode can be low because its atoms are heavy, so these shares needn't show which atom is held most loosely.", "A separate calculation of its harmonic spectrum, by frozen waves, found no imaginary mode at its own wavevectors."]}, "run_times": {"this_property": ["Drawing of randomly displaced supercells: 1 s on 4 vCPUs (AMD EPYC).", "r²SCAN+rVV10 single point, 120 runs: from 7 s (28 atoms, 2×2×2 k-mesh) to 25 s (35 atoms, 3×3×3 k-mesh) on 16 vCPUs (AMD EPYC), summing to 22 min.", "r²SCAN+rVV10 single point, 32 runs (21 atoms, 12 k-points): 20 to 30 s each on 4 vCPUs (AMD EPYC), summing to 12 min.", "r²SCAN DFPT permittivity and Born charges with their ground state (7 atoms, 243 k-points, further k-points of its own for the field's response): 44 s on 16 vCPUs (AMD EPYC).", "phono3py and FourPhonon, phonon Boltzmann transport with three-phonon scattering and randomly sampled four-phonon processes, after a fit of force constants to given forces (7 atoms, 1,350 three-phonon q-points): 2.6 min on 16 vCPUs (Intel Xeon).", "Together these used 7.7 vCPU-hours."]}}